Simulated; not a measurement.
{"formula": "Ga3VO7", "space_group": "R3m", "property": "surface energy and band edges", "of": {"face": "(0 1 -1 2)", "terminations": ["2 O, with Ga at 0.29 Å beneath it as cut", "O, with O at 0.34 Å and 2 Ga at 0.53 Å beneath it as cut"]}, "method": {"name": "r²SCAN on a slab", "program": "dft"}, "notes": ["The cut breaks 7.1 Ga–O (1.86 to 1.91 Å) and 2.4 V–O (1.79 Å) bonds per nm², for the two new faces together.", "The slab's two sides differ, so its energy and stress are their means, and any pair of numbers is in the order of the terminations.", "The slab is bare and stoichiometric. A learned potential (PET-OMat) chose its cut.", "The remaining notes are on the crystal's structure and ground state.", "In our tests on thirteen oxides of pentavalent V, the gap in r²SCAN was from 13% narrower than the measured one to 30% wider, and more often wider."], "caution": "Some of these results are doubtful; see the notes after them.", "values": {"mean_surface_energy_J_per_m2": null, "ionisation_energy_eV": null, "electron_affinity_eV": null}, "structure": {"cell": {"a": 8.074, "c": 6.941}, "sites": [["Ga", "9b", 0.1253, 0.8747, 0], ["V", "3a", 0, 0, 0.594], ["O", "3a", 0, 0, 0.8521], ["O", "9b", 0.2031, 0.7969, 0.774], ["O", "9b", 0.2201, 0.7799, 0.1869]], "relaxed_in": "r²SCAN", "starting_structure": "a calculated one, made by putting other elements into a structure from the Materials Project or the Crystallography Open Database and relaxing it with the learned potential PET-OMat", "slab": {"atoms": 66, "thickness_A": 18.7, "surface_cell": {"a": 5.2, "b": 8.07, "gamma": 90.0}}}, "ground_state": {"method": "r²SCAN", "program": "dft", "energy_above_hull_meV_per_atom": 22, "magnetic_order": "none"}, "notes_on_the_results": {"notes": ["As cut, the slab has an electric field inside, from a polar cut or from charge that passes between its sides, and it wasn't relaxed. Another termination of this face needn't have one. Such a field tilts a slab's levels, and makes its energy depend on its thickness. So its figures are unreliable, and none is given as a value."], "on_the_method": {"known_error": "None applies, since it gives no value."}}, "run_times": {"this_property": ["The learned potential PET-OMat, first guess at the structure, which DFT may not use (11 atoms): 11 s on 4 vCPUs (Intel Xeon).", "The learned potential PET-OMat, screening and relaxations of candidate slabs, 5 runs (at most 128 atoms): from 1.9 min (1 face) to 8.2 min (13 faces) on 16 vCPUs (AMD EPYC), summing to 19 min.", "r²SCAN single point, 17 runs: from 30 s (55 atoms, 16 k-points, cell with vacuum) to 10 min (99 atoms, 54 k-points, cell with vacuum) on 16 vCPUs (AMD EPYC), summing to 48 min.", "r²SCAN single point, 8 runs: from 9 s (11 atoms, 96 k-points) to 29 s (33 atoms, 6 k-points, cell with vacuum) on 4 vCPUs, summing to 2.5 min.", "r²SCAN relaxation in a fixed cell (33 atoms, 12 k-points, cell with vacuum, 5 steps): 40 s on 4 vCPUs (Intel Xeon 6975P-C).", "r²SCAN relaxation in a fixed cell (55 atoms, 12 k-points, cell with vacuum, 6 steps): 37 s on 16 vCPUs (AMD EPYC).", "r²SCAN single point with band energies (55 atoms, 16 k-points, bands at 29 k-points, cell with vacuum): 58 s on 16 vCPUs (AMD EPYC).", "r²SCAN single point with band energies, 2 runs (11 atoms, bands at 1 k-point): 7 s (54 k-points) and 8 s (4×4×4 k-mesh) on 4 vCPUs (AMD EPYC).", "HSE06 single point with band energies (11 atoms, 54 k-points, bands at 3 k-points): 17 s on 16 vCPUs (AMD EPYC).", "HSE06 single point (33 atoms, 6 k-points, cell with vacuum): 4.6 min on 16 vCPUs (AMD EPYC).", "Together these used 20 vCPU-hours.", "These runs were for 7 cuts of its faces together."]}}